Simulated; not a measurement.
{"formula": "LaSc3(BO3)4", "space_group": "R32", "property": "band gap", "method": {"name": "HSE06, without phonons or spin–orbit coupling, but for the values that name the coupling", "program": "dft", "known_error": "In our tests on crystals other than halides to which it gave 4 to 6 eV, HSE06 missed 14 measured band gaps by 0.4 eV on average, nearly always too narrow, and 28 edges of absorption by as much, either way."}, "notes": ["Whether the gap is direct is left open, since the calculated cell is nearly 4 copies of a smaller one, whose bands it folds together.", "The remaining notes are on the crystal's structure and ground state.", "A crystal with this formula and space group has been made, but this one began from another, predicted structure, and needn't have the same arrangement of atoms."], "structure": {"cell": {"a": 9.53, "c": 8.478}, "sites": [["La", "3a", 0, 0, 0], ["Sc", "9d", 0.5052, 0, 0], ["B", "3b", 0, 0, 0.5], ["B", "9e", 0.4908, 0, 0.5], ["O", "9e", 0.1452, 0, 0.5], ["O", "9e", 0.6355, 0, 0.5], ["O", "18f", 0.0135, 0.1925, 0.814]], "relaxed_in": "r²SCAN", "starting_structure": "a calculated one from the Materials Project"}, "values": {"band_gap_eV": 5.91, "gap_type": null, "least_direct_gap_eV": null, "band_gap_with_spin_orbit_eV": 5.9}, "ground_state": {"method": "r²SCAN", "program": "dft", "energy_above_hull_meV_per_atom": 110, "band_gap_eV": 4.5, "magnetic_order": "none"}, "notes_on_the_results": {"notes": ["The gap with spin–orbit coupling is HSE06's, less the 0.01 eV that the coupling takes from the gap in r²SCAN on this structure.", "The remaining notes are on the crystal's structure and ground state.", "The crystal lies 110 meV per atom above another structure of this formula, one from the Materials Project in space group C2/c."]}, "run_times": {"this_property": ["HSE06 single point with band energies (20 atoms, 3×3×3 k-mesh, bands at 5 k-points): 13 s on 16 vCPUs (AMD EPYC).", "r²SCAN+SOC single point with band energies (20 atoms, 54 k-points, with a search for the band edges over many further k-points): 67 s on 16 vCPUs (Intel Xeon).", "Together these used 21 vCPU-minutes.", "Of these, the runs added for a study of the band edges with spin–orbit coupling (methods run: r²SCAN+SOC) used 18 vCPU-minutes.", "A calculation may also rest on runs that weren't added for it."]}}